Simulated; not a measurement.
{"formula": "MoSeS", "space_group": "P-3m1", "property": "surface energy and band edges", "of": {"face": "(0 0 0 1)", "termination": "S, with Mo at 1.52 Å beneath it as cut"}, "method": {"name": "r²SCAN+rVV10 on a slab, with HSE06 for the band edges that are marked so", "program": "dft", "known_error": "In our tests on ten faces, ionisation energies were on average 0.4 eV off in HSE06 and 0.8 in r²SCAN, and up to 1.1 and 1.7 too low (MgO), and seven faces' affinities 0.3 and 0.4 eV off on average, and up to 0.9 and 1.2; the surface energy is untested."}, "notes": ["Layers, chains or molecules can stay where the learned potential left them, with forces under the limit, so the outer atoms' moves are unsure.", "The cut breaks no bond between nearest neighbours.", "The slab is bare and stoichiometric. A learned potential (PET-OMat) chose its cut and starting positions, from which r²SCAN+rVV10 relaxed it, with its middle held. A reconstruction may have been missed."], "caution": "The crystal's structure or ground state is in some doubt; see the notes after the results.", "structure": {"cell": {"a": 3.238, "c": 12.775}, "sites": [["Mo", "2d", "1/3", "2/3", 0.2401], ["Se", "2d", "1/3", "2/3", 0.6276], ["S", "2d", "1/3", "2/3", 0.8791]], "relaxed_in": "r²SCAN+rVV10", "starting_structure": "a calculated one from the Open Quantum Materials Database", "slab": {"atoms": 12, "thickness_A": 25.5, "surface_cell": {"a": 3.24, "b": 3.24, "gamma": 120.0}}}, "values": {"surface_energy_J_per_m2": 0.19, "cleavage_energy_meV_per_A2": 24.2, "ionisation_energy_eV": 5.58, "electron_affinity_eV": 4.75, "ionisation_energy_hse06_eV": 5.8, "electron_affinity_hse06_eV": 4.54, "gap_at_face_eV": 0.83, "tensile_surface_stress_averaged_over_directions_N_per_m": 0.0, "outer_atoms_move_out_from_slab_middle_A": {"S": 0.0}}, "ground_state": {"method": "r²SCAN+rVV10", "program": "dft", "energy_above_hull_meV_per_atom": 10, "magnetic_order": "none"}, "notes_on_the_results": {"notes": ["Another cut of this face gives 0.2 J/m².", "The remaining notes are on the crystal's structure and ground state.", "At its size, the gap in r²SCAN+rVV10 is typically 20 to 40% too narrow, by our tests, and can be under half the real one."]}, "run_times": {"this_property": ["The learned potential PET-OMat, first guess at the structure, which DFT may not use (6 atoms): 8 s on 4 vCPUs (AMD EPYC).", "The learned potential PET-OMat, screening and relaxations of candidate slabs (at most 128 atoms, 13 faces): 94 s on 16 vCPUs (Intel Xeon).", "r²SCAN+rVV10 relaxation in a fixed cell, 2 runs (6 atoms, 49 k-points, cell with vacuum): 7 s (2 steps) and 9 s (4 steps) on 4 vCPUs (AMD EPYC).", "r²SCAN+rVV10 relaxation in a fixed cell, 2 runs (12 atoms, 49 k-points, cell with vacuum, 2 steps): 7 to 8 s each on 16 vCPUs (AMD EPYC).", "r²SCAN+rVV10 single point, 7 runs: from 6 s (6 atoms, 81 k-points, cell with vacuum) to 11 s (12 atoms, 81 k-points, cell with vacuum) on 4 vCPUs (AMD EPYC), summing to 55 s.", "r²SCAN+rVV10 single point with band energies, 3 runs: from 7 s (6 atoms, 225 k-points, bands at 1 k-point) to 17 s (12 atoms, 81 k-points, bands at 19 k-points, cell with vacuum) on 4 vCPUs (AMD EPYC), summing to 41 s.", "HSE06 single point with band energies (6 atoms, 225 k-points, bands at 1 k-point): 22 s on 16 vCPUs (AMD EPYC).", "HSE06 single point, 3 runs (6 atoms): from 10 s (25 k-points, cell with vacuum) to 28 s (225 k-points) on 16 vCPUs (AMD EPYC), summing to 52 s.", "Together these used 57 vCPU-minutes.", "These runs were for 2 cuts of its faces together."]}}